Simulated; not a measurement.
{"formula": "Sc3Mg2Pd2", "space_group": "C2/m", "property": "electric field gradients and quadrupole couplings", "method": {"name": "r²SCAN", "program": "our DFT code", "known_error": "In our tests on 74 crystals, 83 quadrupole couplings of various elements lay typically 10% from the measured ones, and within 25% four times in five, though small ones can be far off."}, "notes": ["The gradients are for atoms at rest. Vzz is the tensor's principal value of largest size. A coupling is the size of eQVzz/h, for the isotope's tabulated quadrupole moment Q (Stone, IAEA, INDC(NDS)-0833, 2021). A site's number counts its element's sites in the structure's order.", "The gradient at Pd is what is left of large parts that cancel. In our repeats of gradients over 0.3 × 10²¹ V/m² that passed our other checks, our DFT code's and VASP's sizes differed by over a quarter at 3 of 36 sites of Pd and 12 of 55 of Pt."], "caution": "Some of these results are doubtful; see the notes after them.", "structure": {"cell": {"a": 11.831, "b": 3.343, "c": 8.235, "beta": 116.96}, "sites": [["Sc", "2a", 0, 0, 0], ["Sc", "4i", 0.1127, 0, 0.4449], ["Mg", "4i", 0.3447, 0, 0.1786], ["Pd", "4i", 0.3244, 0, 0.7647]], "relaxed_in": "r²SCAN", "starting_structure": "a calculated one from the Alexandria database"}, "values": {"sites": {"Sc1": {"Vzz_1e21_V_per_m2": 4.16, "asymmetry": 0.41, "Vzz_axis": "at 87° to its shortest bond (to Pd)", "isotope": "45Sc", "quadrupole_coupling_size_MHz": 22.1, "highest_NQR_line_MHz": 4.66}, "Sc2": {"Vzz_1e21_V_per_m2": -1.01, "asymmetry": 0.09, "Vzz_axis": "at 72° to its shortest bond (to Pd)", "isotope": "45Sc", "quadrupole_coupling_size_MHz": 5.4, "highest_NQR_line_MHz": 1.16}, "Mg": {"Vzz_1e21_V_per_m2": -0.43, "asymmetry": 0.74, "isotope": "25Mg", "quadrupole_coupling_size_MHz": 2.06, "highest_NQR_line_MHz": 0.569}, "Pd": {"Vzz_1e21_V_per_m2": 8.78, "asymmetry": 0.73, "isotope": "105Pd", "quadrupole_coupling_size_MHz": 140, "highest_NQR_line_MHz": 38.8}}}, "ground_state": {"method": "r²SCAN", "program": "our DFT code", "energy_above_hull_meV_per_atom": 57, "magnetic_order": "none"}, "notes_on_the_results": {"notes": ["At Mg and Pd, a coarser mesh of k-points may change the gradient by up to a quarter, or by 0.04 × 10²¹ V/m² where it is small."]}, "run_times": {"this_property": ["Our DFT code, r²SCAN single point with electric field gradients, 2 runs (7 atoms): 13 s (1,344 k-points) and 29 s (2,904 k-points) on 16 vCPUs (AMD EPYC)."]}}